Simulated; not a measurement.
{"formula": "Nb2O5", "space_group": "C2/m", "property": "barrier to an ion's migration", "of": {"ion": "O", "charge": -2, "mechanism": "vacancy", "path": "the easiest"}, "method": {"name": "HSE06 in a supercell, on paths from nudged elastic bands in the learned potential PET-MAD", "program": "The DFT code, with UPET 0.3.1 and ASE 3.30 for the paths", "known_error": "In our tests on 21 barriers of charged defects in insulators, nearly all of them vacancies, HSE06 missed the measured one by 0.16 eV on average and was too low in 17, where r²SCAN missed by 0.13 eV."}, "notes": ["The barrier is the least energy, above the lowest form of one isolated vacancy, at which the hops that were found join into an endless path. The energy to make the vacancy, its binding to other defects, and zero-point motion are left out.", "The supercell has 112 atoms and repeats every 7.6 Å, with the crystal's lattice held. The vacancy is made by removing O²⁻, against a uniform background charge, so no polaron goes with it. The lattice is r²SCAN's, and HSE06's own could give another barrier. The potential has no notion of charge, so its own energies may be those of another charge.", "The potential's own figures come from structures that the learned potential PET-MAD relaxed and DFT didn't. The potential was trained on r²SCAN, and has no notion of charge.", "HSE06 samples the supercell's whole zone with one special k-point.", "Within one search, any second potential only recalculates the energies, with no atom moved, and its figures aren't given here.", "An element's sites are numbered in the order in which the structure lists them.", "The search follows a limited number of forms and hops, and can miss a lower path.", "Fixed settings of the search for hops, unless a run says otherwise: BFGS relaxes the defect's forms to 0.015 eV/Å or for 150 steps, whichever comes first. Each hop is first relaxed halfway along, in up to 5 of the roomiest ways past the atoms in between. Only hops that may bear on a barrier, and a few more, get a band, by one of those ways. Another way gets one only if its middle lies below that band's top, so a lower way can be missed. A band starts with 5 to 9 images between its ends, and has springs of 1 eV/Å² and the improved tangent. FIRE moves it to 0.3 eV/Å or for 25 steps, and then, with its top image climbing and looser limits for the others, to 0.04 eV/Å or for 80 steps. A band that passes a resting place is split there. A top image that hasn't settled is then moved on its own, by BFGS. A hop is given up if its ends relax to other places, if over 0.12 eV/Å is left on its top image, or if an atom jumps over 2.2 Å between images. In a larger cell BFGS relaxes each form and saddle to 0.01 eV/Å or for 110 steps, with a saddle kept from moving along its band. Any band still running 120 minutes into the search is stopped, and so is any relaxation at 180 minutes.", "Fixed settings of DFT's correction of a hop: it takes up to 10 quasi-Newton steps, which start from the potential's force constants and move no atom over 0.2 Å. They end once the next is predicted to change the energy by under 0.02 eV, or 0.06 after the last that is allowed, and that change is added. A saddle whose first forces reach 0.15 eV/Å (rms) is also tested by a step off it, if any step is left. HSE06 takes its own such steps after the semilocal functional's, from that one's geometry and force constants wherever it has settled the cell.", "The remaining notes are on the crystal's structure and ground state.", "The gap in r²SCAN is typically 20 to 30% too narrow, by our tests."], "caution": "Some of these results are doubtful; see the notes after them.", "values": {"barrier_eV": 0.8, "path_crosses_the_crystal": "along b", "hops_calculated_in_DFT": [{"between": "O3 and O17", "length_Å": 2.83, "saddle_above_the_lowest_form_eV": 0.8}, {"between": "O3 and O20", "length_Å": 2.79, "saddle_above_the_lowest_form_eV": 0.86}, {"between": "O4 and O20", "length_Å": 2.87, "saddle_above_the_lowest_form_eV": 0.9}, {"between": "O4 and O17", "length_Å": 2.83, "saddle_above_the_lowest_form_eV": 0.95}], "energy_above_the_lowest_form_eV": {"O4": 0.0, "O3": 0.06, "O11": 0.41, "O17": 0.64, "O20": 0.65}, "neighbours_of_the_moving_ion": {"at_the_limiting_saddle": "1 Nb at 1.74 Å", "nearest_other_atom_there": "O at 2.71 Å", "nearest_Nb_there_had_they_not_moved": "1.61 Å", "nearest_Nb_when_it_is_on_its_lattice_site": "2 at 1.92 Å"}, "by_the_learned_potential_alone": {"barrier_without_size_correction_eV": null, "energies_along_the_limiting_hop_without_size_correction_eV": [0.03, 0.1, 0.25, 0.5, 0.62, 0.42, 0.35], "limiting_hop_bows_by_Å": 0.0}}, "structure": {"cell": {"a": 28.752, "b": 3.8, "c": 17.712, "beta": 125.08}, "sites": [["Nb", "4i", 0.0203, 0, 0.3707], ["Nb", "4i", 0.0613, 0, 0.1015], ["Nb", "4i", 0.0751, 0, 0.9024], ["Nb", "4i", 0.1122, 0, 0.6332], ["Nb", "4i", 0.1548, 0, 0.3714], ["Nb", "4i", 0.2079, 0, 0.9021], ["Nb", "4i", 0.2476, 0, 0.6325], ["Nb", "4i", 0.3417, 0, 0.8994], ["O", "4i", 0.015, 0, 0.9403], ["O", "4i", 0.0246, 0, 0.7828], ["O", "4i", 0.0522, 0, 0.6481], ["O", "4i", 0.0652, 0, 0.5004], ["O", "4i", 0.0919, 0, 0.3687], ["O", "4i", 0.102, 0, 0.2238], ["O", "4i", 0.1298, 0, 0.0742], ["O", "4i", 0.1447, 0, 0.9132], ["O", "4i", 0.1689, 0, 0.7802], ["O", "4i", 0.1875, 0, 0.6371], ["O", "4i", 0.2082, 0, 0.5012], ["O", "4i", 0.23, 0, 0.3581], ["O", "4i", 0.2734, 0, 0.0615], ["O", "4i", 0.2855, 0, 0.9148], ["O", "4i", 0.3041, 0, 0.7764], ["O", "4i", 0.3311, 0, 0.6404], ["O", "4i", 0.3764, 0, 0.3557], ["O", "4i", 0.4114, 0, 0.0551], ["O", "4i", 0.4255, 0, 0.9113], ["O", "4i", 0.4808, 0, 0.6472]], "relaxed_in": "r²SCAN", "starting_structure": "a calculated one from the Materials Project"}, "ground_state": {"method": "r²SCAN", "program": "dft", "energy_above_hull_meV_per_atom": 0, "magnetic_order": "none"}, "notes_on_the_results": {"notes": ["In PET-MAD the perfect supercell is slightly unstable: relaxed from small random shifts, its atoms end up to 0.11 Å from their sites, and its energy falls by 0.4 meV per atom, or 0.05 eV in all. The hops are those of the distorted supercell, with one of each kind standing for the rest.", "As the potential relaxes it in this supercell, without DFT, the vacancy is lowest at O4. It is 0.02 eV higher at O3, 0.34 eV higher at O17, 0.37 eV higher at O20 and 0.42 eV higher at O11.", "The barrier isn't corrected for the strain between the defect and its periodic copies, which is often worth 0.1 eV. The potential's correction, from a cell of 224 atoms (15.2 Å), wasn't applied, since the potential misses HSE06's energy for a form or saddle here by over 0.2 eV. By a sum over point charges, the charge's interaction with its copies makes the barrier too high by about 0.4 eV divided by the static permittivity, which wasn't calculated.", "For comparison, r²SCAN by the DFT code puts the limiting saddle 0.59 eV above the same form of the vacancy, in the same supercell, where HSE06 has 0.80.", "On the vacancy as r²SCAN had relaxed it, HSE06 found forces of 0.35 eV/Å (rms), and took 1 step, which moved atoms by up to 0.08 Å. On the saddle as r²SCAN had relaxed it, HSE06 found forces of 0.35 eV/Å (rms), and took 1 step, which moved atoms by up to 0.15 Å.", "Of 100 candidate hops, the potential has a finished band for 28. With no correction for the cell's size, it has the limiting hop's top at 0.62 eV. The lowest hops that this calculation left to the potential are one from O4 to O3, of 2.85 Å in the ac plane, with its top at 0.81 eV; one from O11 to O5, of 2.77 Å in the ac plane, at 0.89 eV; one from O11 to O10, of 2.79 Å in the ac plane, at 0.91 eV. Those with no finished band include one from O3 to O3, of 3.80 Å along b, whose roughly relaxed middle lies at 1.04 eV.", "The potential's own barrier has no value, since the vacancy's forms shift against each other by 0.56 eV between supercells of 112 and 224 atoms. Taken as they stand, its energies give 0.62 eV in this supercell."]}, "run_times": {"this_property": ["HSE06 single point, 24 runs: from 22 s (56 atoms, 3 k-points) to 3.9 min (111 atoms, 1 k-point, charged cell) on 16 vCPUs (AMD EPYC), summing to 47 min.", "r²SCAN single point, 19 runs: from 11 s (56 atoms, 3 k-points) to 52 s (111 atoms, 1 k-point, charged cell) on 4 vCPUs (AMD EPYC), summing to 13 min.", "The learned potential PET-MAD, relaxations and nudged elastic bands for a vacancy's hops, then single points of the smaller cell in PET-OMat (111 atoms, at least 28 paths, minima and saddles relaxed again with 223 atoms): 2.1 h on 16 vCPUs (AMD EPYC).", "The learned potential PET-MAD, finite-difference Hessian to precondition DFT's steps, 9 runs (111 atoms): 1.7 to 2.3 min each on 4 vCPUs, summing to 19 min.", "Together these used 48 vCPU-hours."]}}